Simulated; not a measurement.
{"formula": "GeSb4Se4", "space_group": "P-3m1", "property": "plasma frequency and Fermi velocity", "method": {"name": "r²SCAN+rVV10", "program": "The DFT code and BoltzTraP2 26.3.1", "known_error": "In our tests on 28 metals, its plasma frequencies missed the measured ones by 13% in the median and were mostly too high, most of all in the magnets Fe and FeSn, at 1.7 and 2.6 times the measured."}, "notes": ["The remaining notes are on the crystal's structure and ground state.", "The ground state's two gaps alone don't show whether spin–orbit coupling has inverted the bands."], "caution": "Some of these results are doubtful; see the notes after them.", "structure": {"cell": {"a": 4.074, "c": 17.023}, "sites": [["Ge", "1a", 0, 0, 0], ["Sb", "2d", "1/3", "2/3", 0.2009], ["Sb", "2d", "1/3", "2/3", 0.5474], ["Se", "2c", 0, 0, 0.2906], ["Se", "2d", "1/3", "2/3", 0.9084]], "relaxed_in": "r²SCAN+rVV10", "starting_structure": "a calculated one, made by putting other elements into a structure from the Materials Project or the Crystallography Open Database and relaxing it with the learned potential PET-OMat"}, "values": {"plasma_frequency_eV": null, "rms_fermi_velocity_1e5_m_per_s": null, "resistivity_times_mean_free_path_1e-16_ohm_m2": null}, "ground_state": {"method": "r²SCAN+rVV10", "program": "dft", "energy_above_hull_meV_per_atom": 36, "magnetic_order": "none"}, "notes_on_the_results": {"notes": ["The sums over the Fermi surface are at 300 K, without spin–orbit coupling. The plasma frequency is Drude's, unscreened. All electrons are taken to have one mean free path λ, which isn't calculated. Correlations that make electrons heavier are left out. The figures below failed a check, so they are only a guide, and aren't given as values.", "The plasma frequency is 0.61 eV in the ab plane and 0.41 along c, with a root mean square of 0.55. The root-mean-square velocity is 5.22 × 10⁵ m/s.", "The resistivity times λ is 726 × 10⁻¹⁶ Ω m² in the ab plane and 1500 along c, with a harmonic mean of 878. A product of over 999 isn't given as a value, since it is only rough, and the k-mesh's noise can make it far too low.", "With under 0.02 states per eV and atom at the Fermi level the sums are unsure, since the k-meshes may miss or misjudge such small pockets of carriers.", "These figures aren't quite converged: between the two densest k-meshes that were used, the lowest, the middle and the highest plasma frequency differ by 0.01, 0.02 and 0.02 eV, and their root mean square by 4%.", "A check of the slopes at some points suggests that the interpolation makes the plasma frequency about 4% too low.", "The remaining notes are on the crystal's structure and ground state.", "The ground state's bands, in r²SCAN+rVV10, touch or overlap only slightly, and that functional can close a real gap."]}, "run_times": {"this_property": ["r²SCAN+rVV10 single point with band energies, 21 runs (9 atoms, 144 k-points): from 7 s (bands at 49 k-points) to 65 s (bands at 2,172 k-points) on 16 vCPUs (AMD EPYC), summing to 13 min.", "BoltzTraP2, band interpolation and Boltzmann transport, 5 runs (9 atoms, 4 bands): from 3 s (49 irreducible k-points) to 25 s (1,956 irreducible k-points) on 4 vCPUs (AMD EPYC), summing to 40 s.", "BoltzTraP2, band interpolation and Boltzmann transport, 2 runs (9 atoms, 4 bands): 2.0 min (5,443 irreducible k-points) and 20 min (15,207 irreducible k-points) on 32 vCPUs.", "Together these used 15 vCPU-hours."]}}